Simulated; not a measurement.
{"material": "amorphous SiO₂/largely crystalline HfO₂ with an oxide layer of 50% Lu and 50% Nb, at 3.6×10¹⁴ cations/cm²", "family": "thinner and thicker dipole layers between amorphous silica and largely crystalline hafnia", "design": {"dopant": "Lu", "codopant": "Nb", "share": 50, "cations": 4}, "added_cations_1e14_per_cm2": {"Lu": 1.81, "Nb": 1.81}, "method": "Learned potentials made this structure. NEP89 quenched the two films, and PET-MAD relaxed them, and then, with every mass set to 25 u, melted the middle of the stack at 5000 K, held it at 3200 K for 4.5 ps, cooled it to 1400 K in 9 ps and then to 100 K, and relaxed it. r²SCAN at 500 eV (PAW, Γ point, dipole correction) then relaxed it for up to 12 steps, towards 0.12 eV/Å. Atoms tagged 0 stayed where the potentials put them, and those tagged 2 moved as one body. The undoped stacks' and crystalline oxides' values were calculated beforehand in the DFT code, with the same PAW files. A threshold shift is the vacuum step of a blank, which is the same stack with a layer of HfO₂, less this stack's. The blank's layer has as many cations as this one. What HSE06 adds to the blank is taken from a blank with eight. No cell was tested for whether bonds still join the silica to the hafnia.", "check_against_measurements": "At this dose the method failed its check. With La, Al and Y, mean shifts from the blank were 0.165 V off, where predicting no shift gives 0.166, though the three came out in the measured order. From the stack with no layer, which wasn't the check's zero, they were 0.05 V off. The measured values were interpolated or scaled from other doses, and the other elements and quantities are unchecked at this one. No measured shift was compared for Lu. No measured shift was compared for Nb.", "limits": "There is no silicon channel, gate metal or fixed charge, and the layer was put at the interface by hand. The potentials have no explicit long-range electrostatics. PET-MAD's energies favour large dipoles more than r²SCAN's do, so it probably exaggerates differences between layers. The slab's free faces can set its gap. The melt's height is fixed by an assumed volume for each oxide, which the added thickness mostly repeats.", "note": "This is one small glass. Its step scatters from glass to glass by 0.6 to 1.2 V, depending on the layer, so only the mean of many is a prediction. A state's shares are as the DFT code divides it among the atoms, and another division would give other shares.", "zero_of_the_shifts": "The blank only adds HfO₂ to HfO₂, which should shift nothing, yet its vacuum step lies 0.21 ± 0.05 V from that of the stack with no layer, for an unknown cause. So the zero of these shifts is unsure by about that much, and those from the blank were mostly more negative than the measured ones. This layer's mean shift is negative from the blank and positive from the stack with no layer, so the calculation doesn't show which way it moves a threshold.", "threshold_shift_of_all_cells_V": {"mean": -0.045, "standard_error": 0.076, "cells": 127, "mean_from_the_stack_with_no_layer": 0.175}, "r2SCAN": {"vacuum_step_hafnia_less_silica_eV": -0.481, "slab_gap_eV": 3.141, "highest_filled_state_shares": {"O": 0.94, "Si": 0.0, "Hf": 0.05, "Nb": 0.0, "Lu": 0.02}, "lowest_empty_state_shares": {"O": 0.33, "Si": 0.03, "Hf": 0.01, "Nb": 0.63, "Lu": 0.0}, "threshold_shift_V": -1.474, "largest_force_left_eV_per_angstrom": 0.076, "dopants": {"Lu": {"effective_coordination_number": 4.62, "oxygen_bond_angstrom": 2.181, "share_of_its_oxygens_on_Si": 0.4, "share_of_its_oxygens_on_Hf": 0.8}, "Nb": {"effective_coordination_number": 4.83, "oxygen_bond_angstrom": 1.937, "share_of_its_oxygens_on_Si": 0.36, "share_of_its_oxygens_on_Hf": 0.64}}, "Si_O_Si_bridges": 42, "oxygens_on_one_Si": 12, "O_O_bonds": 0}, "structure_from_the_learned_potentials": {"cell_angstrom": [10.5, 10.5, 28.0], "elements": "O O O O O Si O Si O O O O Si O Si O Si O Si O O O O Si O Si Si Si O Si O O O Si O Si Si O Si Si O O Si O O Si O Si O O O O O O O Si Si O O O O Si O O O O O O Si O O Si O O O O Hf O Hf Hf Hf Hf O O O O O O O Hf O O O O O O Hf O Hf Hf O O O O O O Hf O O O O Hf O Hf O O O Hf O Hf O O O O Hf O O O O O Hf Hf Hf O O Hf Hf O O Hf O Hf Hf Hf Nb Nb O O Lu O O Lu O O O O", "tags": "111010001010100110011111111010010001111111010010001100111010000001000010112111222221212221211121221211112122112121212222221122122212111112112112111111111111", "positions_angstrom": [[3.798, 1.762, 10.732], [2.346, 7.713, 9.985], [6.536, 7.979, 12.003], [7.817, 4.798, 8.108], [0.004, 4.019, 12.311], [1.522, 1.25, 6.358], [5.402, 3.393, 7.852], [4.64, 0.647, 6.489], [6.342, 10.429, 13.042], [2.52, 8.545, 5.538], [4.19, 4.6, 9.891], [1.077, 5.396, 6.838], [4.503, 0.644, 9.688], [9.558, 6.74, 8.07], [8.636, 4.002, 6.952], [9.565, 0.875, 9.338], [2.078, 6.618, 11.126], [3.071, 0.876, 6.244], [10.462, 2.067, 8.711], [10.17, 3.287, 17.031], [1.551, 5.225, 10.513], [7.652, 6.714, 9.988], [4.282, 1.447, 13.527], [0.279, 4.255, 10.715], [0.405, 0.493, 11.762], [3.333, 8.63, 14.399], [6.338, 8.849, 13.381], [1.106, 8.886, 6.255], [6.044, 5.366, 11.595], [4.436, 5.568, 5.856], [0.708, 10.421, 5.795], [0.583, 2.886, 9.953], [4.964, 9.688, 5.855], [10.241, 6.297, 6.65], [1.336, 2.779, 5.752], [6.785, 0.923, 11.824], [4.473, 5.024, 11.403], [6.786, 2.495, 12.236], [3.597, 2.239, 12.304], [9.642, 0.084, 10.752], [3.518, 6.267, 11.834], [9.492, 4.965, 10.091], [2.011, 4.146, 6.384], [10.034, 9.0, 10.782], [1.316, 8.785, 7.882], [4.153, 4.334, 8.336], [2.033, 2.411, 12.664], [5.995, 3.208, 6.327], [0.04, 7.7, 5.872], [4.352, 5.691, 7.477], [2.491, 7.214, 14.588], [8.288, 0.44, 11.506], [7.597, 3.036, 6.221], [9.241, 5.176, 5.983], [3.263, 10.058, 9.605], [0.922, 3.21, 13.509], [7.184, 6.588, 11.537], [9.753, 3.099, 7.693], [8.204, 5.929, 12.605], [5.626, 4.54, 5.462], [3.855, 8.33, 7.776], [4.02, 8.399, 6.147], [4.667, 7.1, 5.411], [5.421, 1.825, 5.723], [1.115, 1.322, 7.903], [5.895, 0.454, 10.505], [2.792, 3.655, 7.738], [5.012, 0.698, 8.073], [2.661, 8.774, 8.799], [3.067, 4.83, 5.342], [4.156, 3.808, 12.414], [8.626, 5.834, 9.038], [9.935, 6.961, 15.66], [5.534, 0.708, 19.004], [2.242, 1.975, 22.656], [3.706, 6.247, 16.585], [1.884, 7.521, 16.624], [2.357, 8.448, 18.306], [7.492, 8.372, 22.229], [2.24, 5.786, 21.134], [0.491, 8.373, 22.232], [0.492, 3.122, 22.231], [7.492, 6.899, 20.841], [9.294, 0.27, 18.888], [0.491, 9.624, 20.647], [6.141, 0.374, 16.355], [0.492, 1.651, 20.842], [5.743, 7.227, 22.655], [0.492, 4.374, 20.649], [3.922, 2.393, 18.676], [9.239, 9.666, 22.603], [7.515, 8.513, 14.403], [0.845, 5.972, 17.548], [0.977, 7.171, 12.186], [9.24, 1.975, 22.655], [2.329, 3.527, 18.61], [3.992, 8.372, 22.232], [7.49, 1.65, 20.841], [9.054, 9.114, 15.531], [5.741, 5.786, 21.133], [8.721, 4.306, 14.523], [2.514, 9.416, 13.211], [8.772, 0.503, 16.068], [7.608, 5.592, 17.054], [2.241, 7.226, 22.658], [5.384, 8.645, 18.026], [5.74, 0.537, 21.131], [9.241, 7.225, 22.657], [8.042, 8.211, 17.059], [5.916, 5.79, 19.037], [3.989, 4.372, 20.65], [0.486, 9.719, 18.564], [7.491, 9.623, 20.646], [0.547, 4.222, 18.442], [3.989, 9.622, 20.648], [1.504, 4.579, 14.239], [2.239, 9.667, 22.606], [2.241, 0.537, 21.132], [0.492, 6.9, 20.842], [9.241, 0.537, 21.13], [5.741, 1.976, 22.656], [5.741, 4.418, 22.608], [10.465, 2.287, 14.393], [7.792, 2.428, 17.693], [7.491, 3.122, 22.232], [3.992, 1.65, 20.842], [5.532, 5.314, 14.328], [3.991, 6.898, 20.845], [7.489, 4.373, 20.648], [2.238, 4.417, 22.608], [3.621, 5.169, 14.889], [9.242, 5.786, 21.133], [7.318, 0.515, 17.908], [0.455, 9.151, 16.591], [5.421, 3.421, 18.138], [5.013, 1.757, 15.39], [3.898, 9.832, 17.999], [9.241, 4.415, 22.605], [2.224, 0.453, 19.014], [6.964, 4.145, 13.529], [5.742, 9.668, 22.605], [8.913, 2.544, 15.715], [7.176, 4.268, 18.534], [3.991, 3.121, 22.233], [9.245, 6.742, 17.517], [0.764, 9.227, 12.399], [6.794, 2.732, 15.005], [3.794, 1.224, 17.052], [10.056, 5.866, 13.793], [9.939, 7.93, 18.738], [10.164, 9.01, 13.777], [5.746, 6.832, 17.238], [3.916, 3.426, 15.591], [3.255, 9.17, 15.948], [9.206, 5.287, 18.968], [4.881, 8.44, 13.997]]}, "structure_after_r2SCAN": {"cell_angstrom": [10.5, 10.5, 28.0], "elements": "O O O O O Si O Si O O O O Si O Si O Si O Si O O O O Si O Si Si Si O Si O O O Si O Si Si O Si Si O O Si O O Si O Si O O O O O O O Si Si O O O O Si O O O O O O Si O O Si O O O O Hf O Hf Hf Hf Hf O O O O O O O Hf O O O O O O Hf O Hf Hf O O O O O O Hf O O O O Hf O Hf O O O Hf O Hf O O O O Hf O O O O O Hf Hf Hf O O Hf Hf O O Hf O Hf Hf Hf Nb Nb O O Lu O O Lu O O O O", "tags": "111010001010100110011111111010010001111111010010001100111010000001000010112111222221212221211121221211112122112121212222221122122212111112112112111111111111", "positions_angstrom": [[3.774, 1.838, 10.596], [2.338, 7.727, 9.989], [6.454, 8.015, 11.838], [7.817, 4.798, 8.108], [-0.031, 3.976, 12.218], [1.522, 1.25, 6.358], [5.402, 3.393, 7.852], [4.64, 0.647, 6.489], [6.354, 10.423, 13.014], [2.52, 8.545, 5.538], [4.175, 4.618, 9.878], [1.077, 5.396, 6.838], [4.471, 0.651, 9.655], [9.558, 6.74, 8.07], [8.636, 4.002, 6.952], [9.494, 0.895, 9.243], [2.027, 6.58, 11.066], [3.071, 0.876, 6.244], [10.462, 2.067, 8.711], [10.111, 3.083, 16.803], [1.566, 5.188, 10.404], [7.607, 6.697, 9.934], [4.229, 1.343, 13.326], [0.287, 4.238, 10.651], [0.355, 0.437, 11.588], [3.235, 8.543, 14.199], [6.26, 8.826, 13.252], [1.106, 8.886, 6.255], [5.978, 5.386, 11.583], [4.436, 5.568, 5.856], [0.708, 10.421, 5.795], [0.606, 2.855, 9.936], [4.964, 9.688, 5.855], [10.241, 6.297, 6.65], [1.336, 2.779, 5.752], [6.734, 0.924, 11.78], [4.422, 5.026, 11.39], [6.706, 2.504, 12.136], [3.545, 2.222, 12.185], [9.55, 0.062, 10.63], [3.443, 6.243, 11.826], [9.497, 4.96, 10.065], [2.011, 4.146, 6.384], [9.898, 8.971, 10.622], [1.316, 8.785, 7.882], [4.153, 4.334, 8.336], [1.981, 2.376, 12.513], [5.995, 3.208, 6.327], [0.04, 7.7, 5.872], [4.352, 5.691, 7.477], [2.418, 7.116, 14.367], [8.239, 0.476, 11.425], [7.597, 3.036, 6.221], [9.241, 5.176, 5.983], [3.228, 10.074, 9.582], [0.858, 3.116, 13.396], [7.118, 6.606, 11.473], [9.753, 3.099, 7.693], [8.143, 5.956, 12.526], [5.626, 4.54, 5.462], [3.855, 8.33, 7.776], [4.02, 8.399, 6.147], [4.667, 7.1, 5.411], [5.421, 1.825, 5.723], [1.115, 1.322, 7.903], [5.82, 0.407, 10.506], [2.792, 3.655, 7.738], [5.012, 0.698, 8.073], [2.661, 8.774, 8.799], [3.067, 4.83, 5.342], [4.097, 3.799, 12.387], [8.626, 5.834, 9.038], [9.833, 6.881, 15.442], [5.444, 0.514, 18.723], [2.155, 1.776, 22.357], [3.543, 6.102, 16.402], [1.795, 7.375, 16.411], [2.254, 8.308, 18.069], [7.405, 8.174, 21.93], [2.153, 5.588, 20.835], [0.404, 8.175, 21.933], [0.405, 2.924, 21.932], [7.405, 6.701, 20.542], [9.212, 0.103, 18.609], [0.404, 9.426, 20.348], [6.052, 0.203, 16.114], [0.405, 1.452, 20.543], [5.656, 7.029, 22.356], [0.405, 4.176, 20.35], [3.828, 2.272, 18.428], [9.152, 9.468, 22.304], [7.408, 8.363, 14.243], [0.725, 5.826, 17.265], [0.844, 7.081, 12.046], [9.154, 1.776, 22.356], [2.271, 3.445, 18.296], [3.905, 8.174, 21.934], [7.404, 1.451, 20.542], [8.964, 8.992, 15.33], [5.654, 5.588, 20.834], [8.677, 4.2, 14.348], [2.425, 9.324, 13.0], [8.666, 0.376, 15.816], [7.548, 5.437, 16.778], [2.154, 7.027, 22.359], [5.263, 8.429, 17.702], [5.653, 0.338, 20.832], [9.154, 7.027, 22.358], [7.946, 8.11, 16.854], [5.815, 5.598, 18.726], [3.902, 4.174, 20.351], [0.428, 9.595, 18.287], [7.404, 9.425, 20.347], [0.466, 4.078, 18.17], [3.902, 9.424, 20.349], [1.43, 4.475, 14.142], [2.152, 9.469, 22.307], [2.154, 0.339, 20.833], [0.405, 6.702, 20.543], [9.154, 0.339, 20.831], [5.654, 1.778, 22.357], [5.654, 4.22, 22.309], [10.395, 2.144, 14.199], [7.72, 2.255, 17.452], [7.404, 2.923, 21.933], [3.904, 1.452, 20.544], [5.478, 5.31, 14.335], [3.904, 6.7, 20.546], [7.402, 4.175, 20.349], [2.151, 4.218, 22.31], [3.512, 5.047, 14.708], [9.155, 5.588, 20.834], [7.244, 0.332, 17.666], [0.363, 9.028, 16.34], [5.351, 3.219, 17.81], [4.941, 1.629, 15.218], [3.84, 9.681, 17.756], [9.154, 4.217, 22.306], [2.13, 0.321, 18.727], [6.884, 4.127, 13.472], [5.655, 9.469, 22.306], [8.821, 2.4, 15.51], [7.097, 4.104, 18.246], [3.904, 2.923, 21.934], [9.148, 6.622, 17.291], [0.675, 9.165, 12.212], [6.695, 2.678, 14.868], [3.704, 1.097, 16.811], [9.996, 5.79, 13.628], [9.853, 7.778, 18.503], [10.058, 8.969, 13.568], [5.655, 6.63, 16.893], [3.824, 3.296, 15.337], [3.142, 9.078, 15.732], [9.12, 5.121, 18.691], [4.787, 8.41, 13.8]]}, "run_times": ["melt and quench of 2 cells with the learned potential PET-MAD, 64 runs (156 atoms): 2,317 to 8,830 s each on 4 vCPUs (AMD EPYC, Intel Xeon).", "r²SCAN relaxation, 128 runs (156 atoms): 82 to 700 s each on 16 vCPUs (AMD EPYC, Intel Xeon).", "HSE06 single point, 4 runs (156 atoms): 394 to 645 s each on 16 vCPUs (AMD EPYC, Intel Xeon)."]}